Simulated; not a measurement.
{"formula": "Y4N2S3", "space_group": "Pnnm", "property": "point defect", "of": {"defect": "N on S's site", "site": ["S", "2a", 0, 0, 0]}, "method": {"name": "HSE06 supercell at one k-point, with the atoms held where r²SCAN left them after a search in PBEsol, and corrected for its size", "program": "VASP 6.6.1, with our DFT code for the band gap and the permittivities, and pydefect 0.10.1 for the correction"}, "notes": ["VASP then ran HSE06 on six of the defect's structures and on the perfect cell, with the atoms held. Those are the states that were stable in r²SCAN or might become so, and the hybrid hasn't tested any other charge. The valence-band top is the perfect cell's highest level, moved by r²SCAN's step from its k-point to the true top, and the gap of 2.1 eV is HSE06's by our DFT code.", "Only the nearest neighbours are listed, so longer bonds may be left out.", "The remaining notes are on the crystal's structure and ground state.", "The gap in r²SCAN is typically 20 to 30% too narrow, by our tests."], "caution": "Some of these results are doubtful; see the notes after them.", "structure": {"cell": {"a": 6.567, "b": 14.654, "c": 3.807}, "sites": [["Y", "4g", 0.213, 0.4366, 0], ["Y", "4g", 0.2849, 0.1552, 0], ["N", "4g", 0.1231, 0.5835, 0], ["S", "2a", 0, 0, 0], ["S", "4g", 0.2974, 0.7972, 0]], "relaxed_in": "r²SCAN", "starting_structure": "a calculated one from the Materials Project"}, "values": {"host_band_gap_eV": 2.13, "stable_charges": [3, 2, 1, -1], "transition_levels": [{"charges": "+3/+2", "above_valence_band_eV": 0.23, "below_conduction_band_eV": 1.89}, {"charges": "+2/+1", "above_valence_band_eV": 0.89, "below_conduction_band_eV": 1.24}, {"charges": "+1/-1", "above_valence_band_eV": 1.02, "below_conduction_band_eV": 1.11}]}, "ground_state": {"method": "r²SCAN", "program": "our DFT code", "energy_above_hull_meV_per_atom": 42, "magnetic_order": "none"}, "notes_on_the_results": {"notes": ["Charges from +3 to −1 were calculated, in a supercell of 72 atoms whose images lie 10.1 Å apart. There, at one mean-value k-point, away from Γ, VASP relaxed 18 defect structures with PBEsol, and then, with r²SCAN, the best at each charge that the defect held. A relaxation stops, often at its first step in the second functional, once it is predicted to gain under 4 meV more in the first or 8 meV in the second, and that gain is counted. One that runs out of steps may have up to 50 meV left. The size correction (after Kumagai and Oba) uses a static permittivity of 14.9 to 16.5 by axis. Of two sites it is on the one that is lowest at a charge of −1, by 0.04 eV in PBEsol. Its other charges were started only there, and on another site its levels may differ.", "As the Fermi level rises through the gap, the defect's charge goes from +3 to +2, then +1, then −1. (+3/+2) lies 0.23 eV above the valence-band top and 1.89 eV below the conduction-band bottom. (+2/+1) lies 0.89 eV above the valence-band top and 1.24 eV below the conduction-band bottom. (+1/−1) lies 1.02 eV above the valence-band top and 1.11 eV below the conduction-band bottom. It takes more than one electron at once (negative U), and there the charge 0 lies 0.62 eV higher.", "Counting from the valence-band top, the study from r²SCAN's energies, in the same gap, has (+3/+2) at 0.22 eV; (+2/+1) at 0.87 eV; (+1/−1) at 0.93 eV.", "At a charge of −1, it has 6 Y at 2.61 Å and 4 N at 3.27 Å, where S had 6 Y at 2.84 to 2.94 Å and 4 N at 3.35 Å. At a charge of +1, it has 5 Y at 2.29 to 2.67 Å and 4 N at 3.20 to 3.41 Å, where S had 6 Y at 2.84 to 2.94 Å and 4 N at 3.35 Å (of which 1 Y is now 3.18 Å away), and one N atom has moved 1.6 Å towards the defect's site, and two N have formed a bond of 1.49 Å. At a charge of +2, with one unpaired electron and 81% of the atoms' spin on two N, it has 5 Y at 2.26 to 2.76 Å and 4 N at 3.12 to 3.49 Å, where S had 6 Y at 2.84 to 2.94 Å and 4 N at 3.35 Å (of which 1 Y is now 3.33 Å away), and lies 0.3 Å off the site, and one N atom has moved 1.2 Å towards the defect's site, and two N have formed a bond of 1.37 Å. At a charge of +3, it has 5 Y at 2.23 to 2.77 Å and 4 N at 3.10 to 3.53 Å, where S had 6 Y at 2.84 to 2.94 Å and 4 N at 3.35 Å (of which 1 Y is now 3.40 Å away), and lies 0.4 Å off the site, and one N atom has moved 1.1 Å towards the defect's site, and two N have formed a bond of 1.28 Å.", "At a charge of +3, HSE06 leaves a force of 1.7 eV/Å, net of any in the perfect cell, on an atom, so that state might gain up to some tenths of an eV by relaxing.", "That near the valence-band top, and at so high a charge, (+3/+2) may not lie in the gap at all, given the error of the correction for the cell's size.", "The remaining notes are on the crystal's structure and ground state.", "The crystal lies 42 meV per atom above another structure of this formula, one from the Materials Project in space group C2/m."], "on_the_method": {"known_error": "This sort of defect wasn't checked systematically, but donors' levels deeper than 0.1 eV were 0.3 eV from measured ones on average, and anion vacancies' 0.5 eV."}}, "run_times": {"this_property": ["Our DFT code, r²SCAN single point (18 atoms, 24 k-points): 20 s on 4 vCPUs (Intel Xeon).", "Our DFT code, HSE06 single point with band energies (18 atoms, 40 k-points, bands at 3 k-points): 3.3 min on 16 vCPUs (Intel Xeon).", "Our DFT code, r²SCAN single point with band energies (18 atoms, 64 k-points, bands at 4 k-points): 29 s on 4 vCPUs (Intel Xeon).", "Our DFT code, r²SCAN DFPT Γ-point phonons, permittivity and Born charges with their ground state (18 atoms, 40 k-points, further k-points of its own for the field's response): 53 s on 16 vCPUs (Intel Xeon).", "pydefect, finite-size charge corrections, 28 runs: 2 to 6 s each on 4 vCPUs, summing to 72 s.", "Its runs, timed or not, include those on the perfect crystal, and the semilocal search for the defect's structures."]}}